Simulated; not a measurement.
{"formula": "MgCu2Al", "space_group": "P6_3/mmc", "property": "relaxed structure and formation energy", "method": {"name": "r²SCAN", "program": "dft", "known_error": "On alloys and other crystals with few anions or none in our tests, it missed measured formation enthalpies by 0.05 eV per atom and volumes by 1.5% on average. Its competing phases and elements may have used any of our builds. Put on one zero, their energies agreed within 0.13 meV per atom in nine of ten, but about one magnetic run in fifty ended in another state."}, "notes": ["The hull is built from a list of measured and predicted phases of these elements, in the same method. Most of those were relaxed by a learned potential and then loosely by DFT, which in a few left the potential's cell as it was.", "In our tests the cohesive energies of 22 transition metals missed by 0.4 eV per atom on average, and a compound carries its elements' errors in proportion.", "The states at the Fermi level are averaged over about 0.1 eV.", "The formation energy is relative to hcp Mg, fcc Cu and fcc Al."], "caution": "Some of these results are doubtful; see the notes after them.", "values": {"formation_energy_eV_per_atom": -0.193, "energy_above_hull_meV_per_atom": 46, "cohesive_energy_eV_per_atom": 3.47, "band_gap_eV": 0.0, "states_at_fermi_level_per_eV_per_atom": 0.25, "unenhanced_sommerfeld_coefficient_mJ_per_K2_per_mol_of_atoms": 0.59, "density_g_per_cm3": 5.03, "volume_Å3_per_atom": 14.71, "magnetic_order": "none", "dimensions_of_bonding": 3, "is_polar": false, "nearest_neighbours_Å": {"Cu–Al": 2.48, "Mg–Cu": 2.62}, "neighbours": {"Mg": "8 Cu (2 at 2.62 and 6 at 2.74 Å) and 6 Al at 3.10 Å", "Cu": "3 Al at 2.48 Å, 4 Mg (1 at 2.62 and 3 at 2.74 Å) and 4 Cu (1 at 2.64 and 3 at 2.73 Å)", "Al": "6 Cu at 2.48 Å and 6 Mg at 3.10 Å"}, "shortest_distances_of_other_pairs_Å": {"Al–Al": 3.94}, "lowest_mixture_of_other_formulas": [{"formula": "Mg2Cu3Al", "space_group": "P6_3/mmc", "share_of_atoms": 0.594, "formation_energy_eV_per_atom": -0.232, "structure_is_from": "Alexandria"}, {"formula": "Mg2Cu6Al5", "space_group": "Pm-3", "share_of_atoms": 0.339, "formation_energy_eV_per_atom": -0.255, "structure_is_from": "the Materials Project"}, {"formula": "Cu9Al4", "space_group": "P-43m", "share_of_atoms": 0.068, "formation_energy_eV_per_atom": -0.23, "structure_is_from": "the Materials Project"}], "energy_above_that_mixture_meV_per_atom": 46}, "structure": {"cell": {"a": 4.154, "c": 7.872}, "sites": [["Mg", "2c", "1/3", "2/3", 0.25], ["Cu", "4f", "1/3", "2/3", 0.5824], ["Al", "2a", 0, 0, 0]], "relaxed_in": "r²SCAN", "before_relaxation": {"source": "a guess, made by putting other elements into a known structure and scaling its cell", "space_group": "P6_3/mmc", "cell": {"a": 3.963, "c": 9.3}, "sites": [["Mg", "2c", "1/3", "2/3", 0.25], ["Cu", "4f", "1/3", "2/3", 0.5418], ["Al", "2a", 0, 0, 0]]}}, "notes_on_the_results": {"notes": ["DFT reaches this structure both by itself and after a learned potential has taken the relaxation's first steps. No distortion of lower symmetry was looked for, except any that an order of spins or orbitals brings, so the crystal may be unstable against one.", "The crystal's relaxation moved far from the starting structure.", "Another structure of this formula, one built by analogy with a form of MgAg₂Al, in space group Fm-3m, lies 7 meV per atom above the crystal.", "No lower state came from starting with parallel spins."]}, "run_times": {"relaxation_and_ground_state": ["The learned potential PET-MAD, first guess at the structure, which DFT may not use (8 atoms): 13 s on 4 vCPUs (AMD EPYC).", "r²SCAN single point, 6 runs (8 atoms): from 7 s (405 k-points, light settings) to 15 s (1,008 k-points) on 4 vCPUs, summing to 67 s.", "r²SCAN relaxation, 3 runs (8 atoms): from 11 s (196 k-points, 4 steps) to 20 s (405 k-points, 5 steps) on 4 vCPUs (AMD EPYC), summing to 49 s.", "r²SCAN relaxation (8 atoms, 1,008 k-points, 4 steps): 7 s on 16 vCPUs (Intel Xeon).", "r²SCAN single point with band energies (8 atoms, 500 k-points, bands at 168 k-points): 28 s on 4 vCPUs (AMD EPYC).", "Together these used 12 vCPU-minutes."]}}